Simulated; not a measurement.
{"formula": "Yb2NiOs3", "space_group": "R-3m", "property": "band gap", "method": {"name": "HSE06, without phonons or spin–orbit coupling", "program": "dft", "known_error": "In our tests HSE06 closed several narrow gaps, of up to 0.3 eV, and an optical one of 0.75 eV. A zero can also be false where the real crystal has a lower symmetry."}, "notes": ["The remaining notes are on the crystal's structure and ground state.", "r²SCAN binds trivalent Yb too weakly, by about 0.6 eV for each Yb atom beyond its usual error, and divalent YbCl₂ by 0.4, in our tests against measurement. It also puts Yb's filled 4f levels too high, which narrows the gap of a compound of divalent Yb or closes it."], "caution": "The crystal's structure or ground state is in some doubt; see the notes after the results.", "values": {"band_gap_eV": 0.0, "band_gap_with_spin_orbit_eV": null}, "structure": {"cell": {"a": 5.171, "c": 13.066}, "sites": [["Yb", "6c", 0, 0, 0.376], ["Ni", "3a", 0, 0, 0], ["Os", "9d", 0.5, 0, 0.5]], "relaxed_in": "r²SCAN", "starting_structure": "a guess, made by putting other elements into another crystal's structure, and relaxing or resizing it with learned potentials"}, "ground_state": {"method": "r²SCAN", "program": "dft", "energy_above_hull_meV_per_atom": 0, "band_gap_eV": 0.0, "band_gap_with_spin_orbit_eV": 0.0, "magnetic_order": "none", "kind_of_order_is_decided_in_this_method": false}, "notes_on_the_results": {"notes": ["HSE06 with spin–orbit coupling wasn't run, since so plain a metal would have no gap with it either.", "The remaining notes are on the crystal's structure and ground state.", "The magnetic order is undecided, since the lowest states are too close to rank with confidence.", "Spin–orbit coupling takes the ground state's density of states at the Fermi level from 1.19 to 2.11 per eV per atom. So large a change may come from a sharp peak, and is then unreliable."]}, "run_times": {"this_property": ["HSE06 single point with band energies (6 atoms, 200 k-points, bands at 3 k-points): 70 s on 16 vCPUs (Intel Xeon)."]}}